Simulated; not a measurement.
{"series": "A free film of rutile (P4₂/mnm) GeO2 with (101) faces, 6 layers of cations thick, in a 2×1 cell, at its crystal's own lattice, with both faces ended alike", "what_changes": "the ending", "about": "These values are gathered from the members' own records, and the series may have further members that aren't given here. A pair of members is compared in the methods that have both. The methods disagree on it if two put it in opposite orders, each by more than any stated margin, and it's otherwise too close to tell if one is within that margin. Signs are counted likewise. A percentage is null where the mean size is within the margin. Agreement between methods doesn't show that they're right.", "quantities": [{"quantity": "the mean surface energy of its two faces, against free H2O at 0 K, in J/m²", "methods_and_checks": ["Single points, in VASP unless another code is named, on r²SCAN+rVV10 structures that the learned potential PET-MAD searched, at 0 K with static nuclei. One-shot HSE06 is HSE06's energy and levels on r²SCAN+rVV10's orbitals, without self-consistency. r²SCAN+rVV10's adsorption energies of water, with no vibrations, against 10 heats measured on oxides' powders: 39% off on average (our mark is 25%), and 10 are too large in size; the changes between them are 59% off (mark 50%), and 26 of 33 go the right way. This missed our marks. r²SCAN+rVV10's adsorption energies of water and ammonia, with no vibrations, against 6 from thermal desorption off single faces of TiO2 and MgO: 24% off on average (our mark is 25%), and 5 are too large in size; the changes between them are 40% off (mark 50%), and 6 of 6 go the right way. This met our marks. r²SCAN+rVV10's surface energies with water, against 7 measured on powders: 62% off on average (our mark is 25%), and 0 are too large in size; the changes between them are 92% off (mark 50%), and 13 of 17 go the right way. This missed our marks. A search with twice the effort, from another seed, found a lower form, by over 0.02 J/m², in 3 of 34 films with an ending or moved ions that keep their phase. The largest gain was 0.09 J/m², or 8% of their mean surface energy. The records give the forms so found, but a film with no such start may have missed as much."], "members": [{"member": "1 × (H2O taken up) on each face", "r²SCAN+rVV10": 1.446, "r²SCAN": 1.235, "PBEsol": 1.089, "LDA": 1.251, "one-shot HSE06": 1.16}, {"member": "2 × (H2O taken up) on each face", "r²SCAN+rVV10": 0.703, "r²SCAN": 0.557, "PBEsol": 0.413, "LDA": 0.374, "one-shot HSE06": 0.57}, {"member": "5 × (H2O taken up) on each face", "note": "Some of its molecules are on no cation, and its levels depend on how those are turned, so they aren't compared.", "r²SCAN+rVV10": -0.648, "r²SCAN": -0.629, "PBEsol": -0.79, "LDA": -1.313, "one-shot HSE06": -0.431}, {"member": "6 × (H2O taken up) on each face", "note": "Some of its molecules are on no cation, and its levels depend on how those are turned, so they aren't compared.", "r²SCAN+rVV10": -0.892, "r²SCAN": -0.841, "PBEsol": -1.015, "LDA": -1.628, "one-shot HSE06": -0.612}], "agreement": {"margin": 0.02, "all methods": {"on_each_member's_sign": {"agree": 4, "disagree": 0}, "on_each_pair's_order": {"agree": 6, "disagree": 0}}, "r²SCAN against r²SCAN+rVV10": {"on_each_member's_sign": {"agree": 4, "disagree": 0}, "on_each_pair's_order": {"agree": 6, "disagree": 0}, "mean_difference": -0.0717, "mean_absolute_difference_as_percent_of_the_mean_size": 11.6, "mean_absolute_difference_in_changes_between_members_as_percent_of_their_mean_size": 11.4}, "PBEsol against r²SCAN+rVV10": {"on_each_member's_sign": {"agree": 4, "disagree": 0}, "on_each_pair's_order": {"agree": 6, "disagree": 0}, "mean_difference": -0.228, "mean_absolute_difference_as_percent_of_the_mean_size": 24.7, "mean_absolute_difference_in_changes_between_members_as_percent_of_their_mean_size": 10.2}, "LDA against r²SCAN+rVV10": {"on_each_member's_sign": {"agree": 4, "disagree": 0}, "on_each_pair's_order": {"agree": 6, "disagree": 0}, "mean_difference": -0.481, "mean_absolute_difference_as_percent_of_the_mean_size": 52.2, "mean_absolute_difference_in_changes_between_members_as_percent_of_their_mean_size": 23.4}, "one-shot HSE06 against r²SCAN+rVV10": {"on_each_member's_sign": {"agree": 4, "disagree": 0}, "on_each_pair's_order": {"agree": 6, "disagree": 0}, "mean_difference": 0.0195, "mean_absolute_difference_as_percent_of_the_mean_size": 24.8, "mean_absolute_difference_in_changes_between_members_as_percent_of_their_mean_size": 24.5}}}, {"quantity": "the film's energy over the compound's usual crystal, against free H2O at 0 K, in meV per cation", "methods_and_checks": ["Single points, in VASP unless another code is named, on r²SCAN+rVV10 structures that the learned potential PET-MAD searched, at 0 K with static nuclei. One-shot HSE06 is HSE06's energy and levels on r²SCAN+rVV10's orbitals, without self-consistency. r²SCAN+rVV10's adsorption energies of water, with no vibrations, against 10 heats measured on oxides' powders: 39% off on average (our mark is 25%), and 10 are too large in size; the changes between them are 59% off (mark 50%), and 26 of 33 go the right way. This missed our marks. r²SCAN+rVV10's adsorption energies of water and ammonia, with no vibrations, against 6 from thermal desorption off single faces of TiO2 and MgO: 24% off on average (our mark is 25%), and 5 are too large in size; the changes between them are 40% off (mark 50%), and 6 of 6 go the right way. This met our marks. r²SCAN+rVV10's surface energies with water, against 7 measured on powders: 62% off on average (our mark is 25%), and 0 are too large in size; the changes between them are 92% off (mark 50%), and 13 of 17 go the right way. This missed our marks. A search with twice the effort, from another seed, found a lower form, by over 0.02 J/m², in 3 of 34 films with an ending or moved ions that keep their phase. The largest gain was 0.09 J/m², or 8% of their mean surface energy. The records give the forms so found, but a film with no such start may have missed as much."], "members": [{"member": "1 × (H2O taken up) on each face", "r²SCAN+rVV10": 348.3, "r²SCAN": 297.5, "PBEsol": 262.3, "LDA": 301.4, "one-shot HSE06": 279.5}, {"member": "2 × (H2O taken up) on each face", "r²SCAN+rVV10": 169.4, "r²SCAN": 134.3, "PBEsol": 99.5, "LDA": 90.1, "one-shot HSE06": 137.4}, {"member": "5 × (H2O taken up) on each face", "note": "Some of its molecules are on no cation, and its levels depend on how those are turned, so they aren't compared.", "r²SCAN+rVV10": -156.2, "r²SCAN": -151.6, "PBEsol": -190.3, "LDA": -316.4, "one-shot HSE06": -103.7}, {"member": "6 × (H2O taken up) on each face", "note": "Some of its molecules are on no cation, and its levels depend on how those are turned, so they aren't compared.", "r²SCAN+rVV10": -214.9, "r²SCAN": -202.5, "PBEsol": -244.6, "LDA": -392.3, "one-shot HSE06": -147.4}], "agreement": {"margin": 3.0, "all methods": {"on_each_member's_sign": {"agree": 4, "disagree": 0}, "on_each_pair's_order": {"agree": 6, "disagree": 0}}, "r²SCAN against r²SCAN+rVV10": {"on_each_member's_sign": {"agree": 4, "disagree": 0}, "on_each_pair's_order": {"agree": 6, "disagree": 0}, "mean_difference": -17.2, "mean_absolute_difference_as_percent_of_the_mean_size": 11.6, "mean_absolute_difference_in_changes_between_members_as_percent_of_their_mean_size": 11.4}, "PBEsol against r²SCAN+rVV10": {"on_each_member's_sign": {"agree": 4, "disagree": 0}, "on_each_pair's_order": {"agree": 6, "disagree": 0}, "mean_difference": -54.9, "mean_absolute_difference_as_percent_of_the_mean_size": 24.7, "mean_absolute_difference_in_changes_between_members_as_percent_of_their_mean_size": 10.2}, "LDA against r²SCAN+rVV10": {"on_each_member's_sign": {"agree": 4, "disagree": 0}, "on_each_pair's_order": {"agree": 6, "disagree": 0}, "mean_difference": -116.0, "mean_absolute_difference_as_percent_of_the_mean_size": 52.2, "mean_absolute_difference_in_changes_between_members_as_percent_of_their_mean_size": 23.4}, "one-shot HSE06 against r²SCAN+rVV10": {"on_each_member's_sign": {"agree": 4, "disagree": 0}, "on_each_pair's_order": {"agree": 6, "disagree": 0}, "mean_difference": 4.8, "mean_absolute_difference_as_percent_of_the_mean_size": 24.8, "mean_absolute_difference_in_changes_between_members_as_percent_of_their_mean_size": 24.5}}}, {"quantity": "the film's gap, in eV", "methods_and_checks": [{"for": ["1 × (H2O taken up) on each face", "2 × (H2O taken up) on each face", "5 × (H2O taken up) on each face", "6 × (H2O taken up) on each face", "2 × (HF taken up) on each face", "5 × (HF taken up) on each face", "2 × (HCl taken up) on each face", "1 × (NH3 taken up) on each face", "2 × (NH3 taken up) on each face", "2 × (O replaced by NH) on each face"], "about": "Single points, in VASP unless another code is named, on r²SCAN+rVV10 structures that the learned potential PET-MAD searched, at 0 K with static nuclei. One-shot HSE06 is HSE06's energy and levels on r²SCAN+rVV10's orbitals, without self-consistency. The crystals' ionisation energies in HSE06, one-shot or self-consistent, against 9 from photoemission on oxides and GaN: 7% off on average (our mark is 10%), and 3 are too large in size; the changes between them are 71% off (mark 50%), and 24 of 27 go the right way. This missed our marks. A search with twice the effort, from another seed, found a lower form, by over 0.02 J/m², in 3 of 34 films with an ending or moved ions that keep their phase. The largest gain was 0.09 J/m², or 8% of their mean surface energy. The records give the forms so found, but a film with no such start may have missed as much. With hydrogen on the faces, the levels depend on which of several nearly tied arrangements is lowest. In 33 of our first 94 watered films with several forms, those within 0.1 eV of each other differed by over 0.5 eV in the vacuum's step, and by up to 1.9 eV, or 30% of an ionisation energy. One-shot gaps are wider than self-consistent ones by 10% in TiO2, 32% in CeO2, and within 5% of them in our other compounds that had both."}, {"for": ["1 × (O replaced by 2 F) on each face", "2 × (O replaced by 2 F) on each face", "1 × (O replaced by 2 Cl) on each face", "1 × (3 O replaced by 2 N) on each face", "2 × (O added as a peroxide) on each face"], "about": "Single points, in VASP unless another code is named, on r²SCAN+rVV10 structures that the learned potential PET-MAD searched, at 0 K with static nuclei. One-shot HSE06 is HSE06's energy and levels on r²SCAN+rVV10's orbitals, without self-consistency. The crystals' ionisation energies in HSE06, one-shot or self-consistent, against 9 from photoemission on oxides and GaN: 7% off on average (our mark is 10%), and 3 are too large in size; the changes between them are 71% off (mark 50%), and 24 of 27 go the right way. This missed our marks. A search with twice the effort, from another seed, found a lower form, by over 0.02 J/m², in 3 of 34 films with an ending or moved ions that keep their phase. The largest gain was 0.09 J/m², or 8% of their mean surface energy. The records give the forms so found, but a film with no such start may have missed as much. One-shot gaps are wider than self-consistent ones by 10% in TiO2, 32% in CeO2, and within 5% of them in our other compounds that had both."}], "members": [{"member": "1 × (H2O taken up) on each face", "r²SCAN+rVV10": 2.14, "one-shot HSE06": 3.35}, {"member": "2 × (H2O taken up) on each face", "r²SCAN+rVV10": 2.43, "one-shot HSE06": 3.64}, {"member": "5 × (H2O taken up) on each face", "note": "Some of its molecules are on no cation, and its levels depend on how those are turned, so they aren't compared."}, {"member": "6 × (H2O taken up) on each face", "note": "Some of its molecules are on no cation, and its levels depend on how those are turned, so they aren't compared."}, {"member": "2 × (HF taken up) on each face", "r²SCAN+rVV10": 2.4, "one-shot HSE06": 3.62}, {"member": "5 × (HF taken up) on each face", "note": "Some of its molecules are on no cation, and its levels depend on how those are turned, so they aren't compared."}, {"member": "2 × (HCl taken up) on each face", "note": "It was cut through a plane of cations, which left at least one face grooved or stepped, with its outer plane only partly filled. Its layers here are equal groups of cations in order of their heights as cut, and one may span two planes. It lies on another cut of the crystal than the one that breaks the fewest bonds, on which it ended higher or left its phase. Like films may lie on either cut, and a difference between them can be mainly due to that. The bare film that its change counts from lies on another cut of the crystal, so that change includes rearranging the film from one cut to the other.", "r²SCAN+rVV10": 2.88, "one-shot HSE06": 4.1}, {"member": "1 × (NH3 taken up) on each face", "r²SCAN+rVV10": 1.91, "one-shot HSE06": 3.11}, {"member": "2 × (NH3 taken up) on each face", "r²SCAN+rVV10": 2.5, "one-shot HSE06": 3.69}, {"member": "1 × (O replaced by 2 F) on each face", "r²SCAN+rVV10": 2.86, "one-shot HSE06": 4.06}, {"member": "2 × (O replaced by 2 F) on each face", "note": "It was cut through a plane of cations, which left at least one face grooved or stepped, with its outer plane only partly filled. Its layers here are equal groups of cations in order of their heights as cut, and one may span two planes. It lies on another cut of the crystal than the one that breaks the fewest bonds, on which it ended higher or left its phase. Like films may lie on either cut, and a difference between them can be mainly due to that. The bare film that its change counts from lies on another cut of the crystal, so that change includes rearranging the film from one cut to the other.", "r²SCAN+rVV10": 2.95, "one-shot HSE06": 4.17}, {"member": "1 × (O replaced by 2 Cl) on each face", "note": "It was cut through a plane of cations, which left at least one face grooved or stepped, with its outer plane only partly filled. Its layers here are equal groups of cations in order of their heights as cut, and one may span two planes. It lies on another cut of the crystal than the one that breaks the fewest bonds, on which it ended higher or left its phase. Like films may lie on either cut, and a difference between them can be mainly due to that. The bare film that its change counts from lies on another cut of the crystal, so that change includes rearranging the film from one cut to the other.", "r²SCAN+rVV10": 2.51, "one-shot HSE06": 3.71}, {"member": "2 × (O replaced by NH) on each face", "r²SCAN+rVV10": 2.26, "one-shot HSE06": 3.48}, {"member": "1 × (3 O replaced by 2 N) on each face", "r²SCAN+rVV10": 2.17, "one-shot HSE06": 3.19}, {"member": "2 × (O added as a peroxide) on each face", "r²SCAN+rVV10": 1.27, "one-shot HSE06": 2.52}], "agreement": {"margin": 0.05, "one-shot HSE06 against r²SCAN+rVV10": {"on_each_member's_sign": {"agree": 12, "disagree": 0}, "on_each_pair's_order": {"agree": 61, "disagree": 0, "too_close_to_tell": 5}, "mean_difference": 1.2, "mean_absolute_difference_as_percent_of_the_mean_size": 50.8, "mean_absolute_difference_in_changes_between_members_as_percent_of_their_mean_size": 8.9}}}, {"quantity": "the crystal's ionisation energy through the film's faces, as their mean, in eV", "methods_and_checks": [{"for": ["1 × (H2O taken up) on each face", "2 × (H2O taken up) on each face", "5 × (H2O taken up) on each face", "6 × (H2O taken up) on each face", "2 × (HF taken up) on each face", "5 × (HF taken up) on each face", "2 × (HCl taken up) on each face", "1 × (NH3 taken up) on each face", "2 × (NH3 taken up) on each face", "2 × (O replaced by NH) on each face"], "about": "Single points, in VASP unless another code is named, on r²SCAN+rVV10 structures that the learned potential PET-MAD searched, at 0 K with static nuclei. One-shot HSE06 is HSE06's energy and levels on r²SCAN+rVV10's orbitals, without self-consistency. The crystals' ionisation energies in HSE06, one-shot or self-consistent, against 9 from photoemission on oxides and GaN: 7% off on average (our mark is 10%), and 3 are too large in size; the changes between them are 71% off (mark 50%), and 24 of 27 go the right way. This missed our marks. A search with twice the effort, from another seed, found a lower form, by over 0.02 J/m², in 3 of 34 films with an ending or moved ions that keep their phase. The largest gain was 0.09 J/m², or 8% of their mean surface energy. The records give the forms so found, but a film with no such start may have missed as much. With hydrogen on the faces, the levels depend on which of several nearly tied arrangements is lowest. In 33 of our first 94 watered films with several forms, those within 0.1 eV of each other differed by over 0.5 eV in the vacuum's step, and by up to 1.9 eV, or 30% of an ionisation energy. One-shot gaps are wider than self-consistent ones by 10% in TiO2, 32% in CeO2, and within 5% of them in our other compounds that had both."}, {"for": ["1 × (O replaced by 2 F) on each face", "2 × (O replaced by 2 F) on each face", "1 × (O replaced by 2 Cl) on each face", "1 × (3 O replaced by 2 N) on each face", "2 × (O added as a peroxide) on each face"], "about": "Single points, in VASP unless another code is named, on r²SCAN+rVV10 structures that the learned potential PET-MAD searched, at 0 K with static nuclei. One-shot HSE06 is HSE06's energy and levels on r²SCAN+rVV10's orbitals, without self-consistency. The crystals' ionisation energies in HSE06, one-shot or self-consistent, against 9 from photoemission on oxides and GaN: 7% off on average (our mark is 10%), and 3 are too large in size; the changes between them are 71% off (mark 50%), and 24 of 27 go the right way. This missed our marks. A search with twice the effort, from another seed, found a lower form, by over 0.02 J/m², in 3 of 34 films with an ending or moved ions that keep their phase. The largest gain was 0.09 J/m², or 8% of their mean surface energy. The records give the forms so found, but a film with no such start may have missed as much. One-shot gaps are wider than self-consistent ones by 10% in TiO2, 32% in CeO2, and within 5% of them in our other compounds that had both."}], "members": [{"member": "1 × (H2O taken up) on each face", "r²SCAN+rVV10": 7.86, "one-shot HSE06": 8.75}, {"member": "2 × (H2O taken up) on each face", "r²SCAN+rVV10": 7.12, "one-shot HSE06": 8.01}, {"member": "5 × (H2O taken up) on each face", "note": "Some of its molecules are on no cation, and its levels depend on how those are turned, so they aren't compared."}, {"member": "6 × (H2O taken up) on each face", "note": "Some of its molecules are on no cation, and its levels depend on how those are turned, so they aren't compared."}, {"member": "2 × (HF taken up) on each face", "r²SCAN+rVV10": 8.14, "one-shot HSE06": 9.04}, {"member": "5 × (HF taken up) on each face", "note": "Some of its molecules are on no cation, and its levels depend on how those are turned, so they aren't compared."}, {"member": "2 × (HCl taken up) on each face", "note": "It was cut through a plane of cations, which left at least one face grooved or stepped, with its outer plane only partly filled. Its layers here are equal groups of cations in order of their heights as cut, and one may span two planes. It lies on another cut of the crystal than the one that breaks the fewest bonds, on which it ended higher or left its phase. Like films may lie on either cut, and a difference between them can be mainly due to that. The bare film that its change counts from lies on another cut of the crystal, so that change includes rearranging the film from one cut to the other.", "r²SCAN+rVV10": 6.86, "one-shot HSE06": 7.76}, {"member": "1 × (NH3 taken up) on each face", "r²SCAN+rVV10": 6.08, "one-shot HSE06": 6.97}, {"member": "2 × (NH3 taken up) on each face", "r²SCAN+rVV10": 5.82, "one-shot HSE06": 6.71}, {"member": "1 × (O replaced by 2 F) on each face", "r²SCAN+rVV10": 9.28, "one-shot HSE06": 10.17}, {"member": "2 × (O replaced by 2 F) on each face", "note": "It was cut through a plane of cations, which left at least one face grooved or stepped, with its outer plane only partly filled. Its layers here are equal groups of cations in order of their heights as cut, and one may span two planes. It lies on another cut of the crystal than the one that breaks the fewest bonds, on which it ended higher or left its phase. Like films may lie on either cut, and a difference between them can be mainly due to that. The bare film that its change counts from lies on another cut of the crystal, so that change includes rearranging the film from one cut to the other.", "r²SCAN+rVV10": 8.57, "one-shot HSE06": 9.47}, {"member": "1 × (O replaced by 2 Cl) on each face", "note": "It was cut through a plane of cations, which left at least one face grooved or stepped, with its outer plane only partly filled. Its layers here are equal groups of cations in order of their heights as cut, and one may span two planes. It lies on another cut of the crystal than the one that breaks the fewest bonds, on which it ended higher or left its phase. Like films may lie on either cut, and a difference between them can be mainly due to that. The bare film that its change counts from lies on another cut of the crystal, so that change includes rearranging the film from one cut to the other.", "r²SCAN+rVV10": 7.48, "one-shot HSE06": 8.37}, {"member": "2 × (O replaced by NH) on each face", "r²SCAN+rVV10": 7.32, "one-shot HSE06": 8.22}, {"member": "1 × (3 O replaced by 2 N) on each face", "r²SCAN+rVV10": 8.23, "one-shot HSE06": 9.12}, {"member": "2 × (O added as a peroxide) on each face", "r²SCAN+rVV10": 9.08, "one-shot HSE06": 9.98}], "agreement": {"margin": 0.05, "one-shot HSE06 against r²SCAN+rVV10": {"on_each_member's_sign": {"agree": 12, "disagree": 0}, "on_each_pair's_order": {"agree": 66, "disagree": 0}, "mean_difference": 0.894, "mean_absolute_difference_as_percent_of_the_mean_size": 11.7, "mean_absolute_difference_in_changes_between_members_as_percent_of_their_mean_size": 0.4}}}, {"quantity": "the energy of the change from the bare film, against free H2O at 0 K, in eV for each (H2O taken up)", "methods_and_checks": ["Single points, in VASP unless another code is named, on r²SCAN+rVV10 structures that the learned potential PET-MAD searched, at 0 K with static nuclei. One-shot HSE06 is HSE06's energy and levels on r²SCAN+rVV10's orbitals, without self-consistency. r²SCAN+rVV10's adsorption energies of water, with no vibrations, against 10 heats measured on oxides' powders: 39% off on average (our mark is 25%), and 10 are too large in size; the changes between them are 59% off (mark 50%), and 26 of 33 go the right way. This missed our marks. r²SCAN+rVV10's adsorption energies of water and ammonia, with no vibrations, against 6 from thermal desorption off single faces of TiO2 and MgO: 24% off on average (our mark is 25%), and 5 are too large in size; the changes between them are 40% off (mark 50%), and 6 of 6 go the right way. This met our marks. r²SCAN+rVV10's surface energies with water, against 7 measured on powders: 62% off on average (our mark is 25%), and 0 are too large in size; the changes between them are 92% off (mark 50%), and 13 of 17 go the right way. This missed our marks. A search with twice the effort, from another seed, found a lower form, by over 0.02 J/m², in 3 of 34 films with an ending or moved ions that keep their phase. The largest gain was 0.09 J/m², or 8% of their mean surface energy. The records give the forms so found, but a film with no such start may have missed as much."], "members": [{"member": "1 × (H2O taken up) on each face", "r²SCAN+rVV10": -1.789, "r²SCAN": -1.609, "PBEsol": -1.5, "LDA": -2.004, "one-shot HSE06": -1.279}, {"member": "2 × (H2O taken up) on each face", "r²SCAN+rVV10": -1.968, "r²SCAN": -1.784, "PBEsol": -1.727, "LDA": -2.27, "one-shot HSE06": -1.492}, {"member": "5 × (H2O taken up) on each face", "note": "Some of its molecules are on no cation, and its levels depend on how those are turned, so they aren't compared.", "r²SCAN+rVV10": -1.569, "r²SCAN": -1.4, "PBEsol": -1.386, "LDA": -1.884, "one-shot HSE06": -1.175}, {"member": "6 × (H2O taken up) on each face", "note": "Some of its molecules are on no cation, and its levels depend on how those are turned, so they aren't compared.", "r²SCAN+rVV10": -1.425, "r²SCAN": -1.268, "PBEsol": -1.264, "LDA": -1.721, "one-shot HSE06": -1.067}], "agreement": {"margin": 0.03, "all methods": {"on_each_member's_sign": {"agree": 4, "disagree": 0}, "on_each_pair's_order": {"agree": 6, "disagree": 0}}, "r²SCAN against r²SCAN+rVV10": {"on_each_member's_sign": {"agree": 4, "disagree": 0}, "on_each_pair's_order": {"agree": 6, "disagree": 0}, "mean_difference": 0.172, "mean_absolute_difference_as_percent_of_the_mean_size": 10.2, "mean_absolute_difference_in_changes_between_members_as_percent_of_their_mean_size": 5.0}, "PBEsol against r²SCAN+rVV10": {"on_each_member's_sign": {"agree": 4, "disagree": 0}, "on_each_pair's_order": {"agree": 6, "disagree": 0}, "mean_difference": 0.218, "mean_absolute_difference_as_percent_of_the_mean_size": 12.9, "mean_absolute_difference_in_changes_between_members_as_percent_of_their_mean_size": 23.9}, "LDA against r²SCAN+rVV10": {"on_each_member's_sign": {"agree": 4, "disagree": 0}, "on_each_pair's_order": {"agree": 6, "disagree": 0}, "mean_difference": -0.282, "mean_absolute_difference_as_percent_of_the_mean_size": 16.7, "mean_absolute_difference_in_changes_between_members_as_percent_of_their_mean_size": 16.5}, "one-shot HSE06 against r²SCAN+rVV10": {"on_each_member's_sign": {"agree": 4, "disagree": 0}, "on_each_pair's_order": {"agree": 6, "disagree": 0}, "mean_difference": 0.434, "mean_absolute_difference_as_percent_of_the_mean_size": 25.7, "mean_absolute_difference_in_changes_between_members_as_percent_of_their_mean_size": 29.1}}}, {"quantity": "the mean surface stress, in N/m", "methods_and_checks": ["Single points, in VASP unless another code is named, on r²SCAN+rVV10 structures that the learned potential PET-MAD searched, at 0 K with static nuclei. One-shot HSE06 is HSE06's energy and levels on r²SCAN+rVV10's orbitals, without self-consistency. It hasn't been checked against measurements. A search with twice the effort, from another seed, found a lower form, by over 0.02 J/m², in 3 of 34 films with an ending or moved ions that keep their phase. The largest gain was 0.09 J/m², or 8% of their mean surface energy. The records give the forms so found, but a film with no such start may have missed as much."], "members": [{"member": "1 × (H2O taken up) on each face", "r²SCAN+rVV10": 1.76}, {"member": "2 × (H2O taken up) on each face", "r²SCAN+rVV10": 1.32}, {"member": "5 × (H2O taken up) on each face", "note": "Some of its molecules are on no cation, and its levels depend on how those are turned, so they aren't compared.", "r²SCAN+rVV10": -2.0}, {"member": "6 × (H2O taken up) on each face", "note": "Some of its molecules are on no cation, and its levels depend on how those are turned, so they aren't compared.", "r²SCAN+rVV10": -1.98}, {"member": "2 × (HF taken up) on each face", "r²SCAN+rVV10": 1.86}, {"member": "5 × (HF taken up) on each face", "note": "Some of its molecules are on no cation, and its levels depend on how those are turned, so they aren't compared.", "r²SCAN+rVV10": -1.49}, {"member": "2 × (HCl taken up) on each face", "note": "It was cut through a plane of cations, which left at least one face grooved or stepped, with its outer plane only partly filled. Its layers here are equal groups of cations in order of their heights as cut, and one may span two planes. It lies on another cut of the crystal than the one that breaks the fewest bonds, on which it ended higher or left its phase. Like films may lie on either cut, and a difference between them can be mainly due to that. The bare film that its change counts from lies on another cut of the crystal, so that change includes rearranging the film from one cut to the other.", "r²SCAN+rVV10": -3.13}, {"member": "1 × (NH3 taken up) on each face", "r²SCAN+rVV10": 2.63}, {"member": "2 × (NH3 taken up) on each face", "r²SCAN+rVV10": 1.02}, {"member": "1 × (O replaced by 2 F) on each face", "r²SCAN+rVV10": -0.43}, {"member": "2 × (O replaced by 2 F) on each face", "note": "It was cut through a plane of cations, which left at least one face grooved or stepped, with its outer plane only partly filled. Its layers here are equal groups of cations in order of their heights as cut, and one may span two planes. It lies on another cut of the crystal than the one that breaks the fewest bonds, on which it ended higher or left its phase. Like films may lie on either cut, and a difference between them can be mainly due to that. The bare film that its change counts from lies on another cut of the crystal, so that change includes rearranging the film from one cut to the other.", "r²SCAN+rVV10": -2.69}, {"member": "1 × (O replaced by 2 Cl) on each face", "note": "It was cut through a plane of cations, which left at least one face grooved or stepped, with its outer plane only partly filled. Its layers here are equal groups of cations in order of their heights as cut, and one may span two planes. It lies on another cut of the crystal than the one that breaks the fewest bonds, on which it ended higher or left its phase. Like films may lie on either cut, and a difference between them can be mainly due to that. The bare film that its change counts from lies on another cut of the crystal, so that change includes rearranging the film from one cut to the other.", "r²SCAN+rVV10": -1.77}, {"member": "2 × (O replaced by NH) on each face", "r²SCAN+rVV10": -3.71}, {"member": "1 × (3 O replaced by 2 N) on each face", "r²SCAN+rVV10": -1.4}, {"member": "2 × (O added as a peroxide) on each face", "r²SCAN+rVV10": -0.41}]}, {"quantity": "the mean surface energy of its two faces, against free HF at 0 K, in J/m²", "methods_and_checks": ["Single points, in VASP unless another code is named, on r²SCAN+rVV10 structures that the learned potential PET-MAD searched, at 0 K with static nuclei. One-shot HSE06 is HSE06's energy and levels on r²SCAN+rVV10's orbitals, without self-consistency. It hasn't been checked against measurements. A search with twice the effort, from another seed, found a lower form, by over 0.02 J/m², in 3 of 34 films with an ending or moved ions that keep their phase. The largest gain was 0.09 J/m², or 8% of their mean surface energy. The records give the forms so found, but a film with no such start may have missed as much."], "members": [{"member": "2 × (HF taken up) on each face", "r²SCAN+rVV10": 0.586, "r²SCAN": 0.415, "PBEsol": 0.355, "LDA": 0.371, "one-shot HSE06": 0.43}, {"member": "5 × (HF taken up) on each face", "note": "Some of its molecules are on no cation, and its levels depend on how those are turned, so they aren't compared.", "r²SCAN+rVV10": -0.958, "r²SCAN": -1.008, "PBEsol": -0.933, "LDA": -1.321, "one-shot HSE06": -0.812}], "agreement": {"margin": 0.02, "all methods": {"on_each_member's_sign": {"agree": 2, "disagree": 0}, "on_each_pair's_order": {"agree": 1, "disagree": 0}}, "r²SCAN against r²SCAN+rVV10": {"on_each_member's_sign": {"agree": 2, "disagree": 0}, "on_each_pair's_order": {"agree": 1, "disagree": 0}, "mean_difference": -0.111, "mean_absolute_difference_as_percent_of_the_mean_size": 14.3, "mean_absolute_difference_in_changes_between_members_as_percent_of_their_mean_size": 7.8}, "PBEsol against r²SCAN+rVV10": {"on_each_member's_sign": {"agree": 2, "disagree": 0}, "on_each_pair's_order": {"agree": 1, "disagree": 0}, "mean_difference": -0.103, "mean_absolute_difference_as_percent_of_the_mean_size": 16.6, "mean_absolute_difference_in_changes_between_members_as_percent_of_their_mean_size": 16.6}, "LDA against r²SCAN+rVV10": {"on_each_member's_sign": {"agree": 2, "disagree": 0}, "on_each_pair's_order": {"agree": 1, "disagree": 0}, "mean_difference": -0.289, "mean_absolute_difference_as_percent_of_the_mean_size": 37.4, "mean_absolute_difference_in_changes_between_members_as_percent_of_their_mean_size": 9.6}, "one-shot HSE06 against r²SCAN+rVV10": {"on_each_member's_sign": {"agree": 2, "disagree": 0}, "on_each_pair's_order": {"agree": 1, "disagree": 0}, "mean_difference": -0.005, "mean_absolute_difference_as_percent_of_the_mean_size": 19.6, "mean_absolute_difference_in_changes_between_members_as_percent_of_their_mean_size": 19.6}}}, {"quantity": "the film's energy over the compound's usual crystal, against free HF at 0 K, in meV per cation", "methods_and_checks": ["Single points, in VASP unless another code is named, on r²SCAN+rVV10 structures that the learned potential PET-MAD searched, at 0 K with static nuclei. One-shot HSE06 is HSE06's energy and levels on r²SCAN+rVV10's orbitals, without self-consistency. It hasn't been checked against measurements. A search with twice the effort, from another seed, found a lower form, by over 0.02 J/m², in 3 of 34 films with an ending or moved ions that keep their phase. The largest gain was 0.09 J/m², or 8% of their mean surface energy. The records give the forms so found, but a film with no such start may have missed as much."], "members": [{"member": "2 × (HF taken up) on each face", "r²SCAN+rVV10": 141.2, "r²SCAN": 99.9, "PBEsol": 85.4, "LDA": 89.3, "one-shot HSE06": 103.7}, {"member": "5 × (HF taken up) on each face", "note": "Some of its molecules are on no cation, and its levels depend on how those are turned, so they aren't compared.", "r²SCAN+rVV10": -230.8, "r²SCAN": -242.8, "PBEsol": -224.8, "LDA": -318.4, "one-shot HSE06": -195.6}], "agreement": {"margin": 3.0, "all methods": {"on_each_member's_sign": {"agree": 2, "disagree": 0}, "on_each_pair's_order": {"agree": 1, "disagree": 0}}, "r²SCAN against r²SCAN+rVV10": {"on_each_member's_sign": {"agree": 2, "disagree": 0}, "on_each_pair's_order": {"agree": 1, "disagree": 0}, "mean_difference": -26.6, "mean_absolute_difference_as_percent_of_the_mean_size": 14.3, "mean_absolute_difference_in_changes_between_members_as_percent_of_their_mean_size": 7.9}, "PBEsol against r²SCAN+rVV10": {"on_each_member's_sign": {"agree": 2, "disagree": 0}, "on_each_pair's_order": {"agree": 1, "disagree": 0}, "mean_difference": -24.9, "mean_absolute_difference_as_percent_of_the_mean_size": 16.6, "mean_absolute_difference_in_changes_between_members_as_percent_of_their_mean_size": 16.6}, "LDA against r²SCAN+rVV10": {"on_each_member's_sign": {"agree": 2, "disagree": 0}, "on_each_pair's_order": {"agree": 1, "disagree": 0}, "mean_difference": -69.7, "mean_absolute_difference_as_percent_of_the_mean_size": 37.5, "mean_absolute_difference_in_changes_between_members_as_percent_of_their_mean_size": 9.6}, "one-shot HSE06 against r²SCAN+rVV10": {"on_each_member's_sign": {"agree": 2, "disagree": 0}, "on_each_pair's_order": {"agree": 1, "disagree": 0}, "mean_difference": -1.15, "mean_absolute_difference_as_percent_of_the_mean_size": 19.5, "mean_absolute_difference_in_changes_between_members_as_percent_of_their_mean_size": 19.5}}}, {"quantity": "the energy of the change from the bare film, against free HF at 0 K, in eV for each (HF taken up)", "methods_and_checks": ["Single points, in VASP unless another code is named, on r²SCAN+rVV10 structures that the learned potential PET-MAD searched, at 0 K with static nuclei. One-shot HSE06 is HSE06's energy and levels on r²SCAN+rVV10's orbitals, without self-consistency. It hasn't been checked against measurements. A search with twice the effort, from another seed, found a lower form, by over 0.02 J/m², in 3 of 34 films with an ending or moved ions that keep their phase. The largest gain was 0.09 J/m², or 8% of their mean surface energy. The records give the forms so found, but a film with no such start may have missed as much."], "members": [{"member": "2 × (HF taken up) on each face", "r²SCAN+rVV10": -2.137, "r²SCAN": -1.99, "PBEsol": -1.811, "LDA": -2.274, "one-shot HSE06": -1.694}, {"member": "5 × (HF taken up) on each face", "note": "Some of its molecules are on no cation, and its levels depend on how those are turned, so they aren't compared.", "r²SCAN+rVV10": -1.748, "r²SCAN": -1.619, "PBEsol": -1.469, "LDA": -1.888, "one-shot HSE06": -1.396}], "agreement": {"margin": 0.03, "all methods": {"on_each_member's_sign": {"agree": 2, "disagree": 0}, "on_each_pair's_order": {"agree": 1, "disagree": 0}}, "r²SCAN against r²SCAN+rVV10": {"on_each_member's_sign": {"agree": 2, "disagree": 0}, "on_each_pair's_order": {"agree": 1, "disagree": 0}, "mean_difference": 0.138, "mean_absolute_difference_as_percent_of_the_mean_size": 7.1, "mean_absolute_difference_in_changes_between_members_as_percent_of_their_mean_size": 4.6}, "PBEsol against r²SCAN+rVV10": {"on_each_member's_sign": {"agree": 2, "disagree": 0}, "on_each_pair's_order": {"agree": 1, "disagree": 0}, "mean_difference": 0.302, "mean_absolute_difference_as_percent_of_the_mean_size": 15.6, "mean_absolute_difference_in_changes_between_members_as_percent_of_their_mean_size": 12.1}, "LDA against r²SCAN+rVV10": {"on_each_member's_sign": {"agree": 2, "disagree": 0}, "on_each_pair's_order": {"agree": 1, "disagree": 0}, "mean_difference": -0.138, "mean_absolute_difference_as_percent_of_the_mean_size": 7.1, "mean_absolute_difference_in_changes_between_members_as_percent_of_their_mean_size": 0.8}, "one-shot HSE06 against r²SCAN+rVV10": {"on_each_member's_sign": {"agree": 2, "disagree": 0}, "on_each_pair's_order": {"agree": 1, "disagree": 0}, "mean_difference": 0.398, "mean_absolute_difference_as_percent_of_the_mean_size": 20.5, "mean_absolute_difference_in_changes_between_members_as_percent_of_their_mean_size": 23.4}}}, {"quantity": "the mean surface energy of its two faces, against free NH3 at 0 K, in J/m²", "methods_and_checks": ["Single points, in VASP unless another code is named, on r²SCAN+rVV10 structures that the learned potential PET-MAD searched, at 0 K with static nuclei. One-shot HSE06 is HSE06's energy and levels on r²SCAN+rVV10's orbitals, without self-consistency. r²SCAN+rVV10's adsorption energies of water, with no vibrations, against 10 heats measured on oxides' powders: 39% off on average (our mark is 25%), and 10 are too large in size; the changes between them are 59% off (mark 50%), and 26 of 33 go the right way. This missed our marks. r²SCAN+rVV10's adsorption energies of water and ammonia, with no vibrations, against 6 from thermal desorption off single faces of TiO2 and MgO: 24% off on average (our mark is 25%), and 5 are too large in size; the changes between them are 40% off (mark 50%), and 6 of 6 go the right way. This met our marks. r²SCAN+rVV10's surface energies with water, against 7 measured on powders: 62% off on average (our mark is 25%), and 0 are too large in size; the changes between them are 92% off (mark 50%), and 13 of 17 go the right way. This missed our marks. A search with twice the effort, from another seed, found a lower form, by over 0.02 J/m², in 3 of 34 films with an ending or moved ions that keep their phase. The largest gain was 0.09 J/m², or 8% of their mean surface energy. The records give the forms so found, but a film with no such start may have missed as much."], "members": [{"member": "1 × (NH3 taken up) on each face", "r²SCAN+rVV10": 1.392, "r²SCAN": 1.192, "PBEsol": 1.016, "LDA": 1.178, "one-shot HSE06": 1.122}, {"member": "2 × (NH3 taken up) on each face", "r²SCAN+rVV10": 0.785, "r²SCAN": 0.659, "PBEsol": 0.47, "LDA": 0.434, "one-shot HSE06": 0.653}], "agreement": {"margin": 0.02, "all methods": {"on_each_member's_sign": {"agree": 2, "disagree": 0}, "on_each_pair's_order": {"agree": 1, "disagree": 0}}, "r²SCAN against r²SCAN+rVV10": {"on_each_member's_sign": {"agree": 2, "disagree": 0}, "on_each_pair's_order": {"agree": 1, "disagree": 0}, "mean_difference": -0.163, "mean_absolute_difference_as_percent_of_the_mean_size": 15.0, "mean_absolute_difference_in_changes_between_members_as_percent_of_their_mean_size": 12.2}, "PBEsol against r²SCAN+rVV10": {"on_each_member's_sign": {"agree": 2, "disagree": 0}, "on_each_pair's_order": {"agree": 1, "disagree": 0}, "mean_difference": -0.345, "mean_absolute_difference_as_percent_of_the_mean_size": 31.7, "mean_absolute_difference_in_changes_between_members_as_percent_of_their_mean_size": 10.0}, "LDA against r²SCAN+rVV10": {"on_each_member's_sign": {"agree": 2, "disagree": 0}, "on_each_pair's_order": {"agree": 1, "disagree": 0}, "mean_difference": -0.282, "mean_absolute_difference_as_percent_of_the_mean_size": 26.0, "mean_absolute_difference_in_changes_between_members_as_percent_of_their_mean_size": 22.6}, "one-shot HSE06 against r²SCAN+rVV10": {"on_each_member's_sign": {"agree": 2, "disagree": 0}, "on_each_pair's_order": {"agree": 1, "disagree": 0}, "mean_difference": -0.201, "mean_absolute_difference_as_percent_of_the_mean_size": 18.5, "mean_absolute_difference_in_changes_between_members_as_percent_of_their_mean_size": 22.7}}}, {"quantity": "the film's energy over the compound's usual crystal, against free NH3 at 0 K, in meV per cation", "methods_and_checks": ["Single points, in VASP unless another code is named, on r²SCAN+rVV10 structures that the learned potential PET-MAD searched, at 0 K with static nuclei. One-shot HSE06 is HSE06's energy and levels on r²SCAN+rVV10's orbitals, without self-consistency. r²SCAN+rVV10's adsorption energies of water, with no vibrations, against 10 heats measured on oxides' powders: 39% off on average (our mark is 25%), and 10 are too large in size; the changes between them are 59% off (mark 50%), and 26 of 33 go the right way. This missed our marks. r²SCAN+rVV10's adsorption energies of water and ammonia, with no vibrations, against 6 from thermal desorption off single faces of TiO2 and MgO: 24% off on average (our mark is 25%), and 5 are too large in size; the changes between them are 40% off (mark 50%), and 6 of 6 go the right way. This met our marks. r²SCAN+rVV10's surface energies with water, against 7 measured on powders: 62% off on average (our mark is 25%), and 0 are too large in size; the changes between them are 92% off (mark 50%), and 13 of 17 go the right way. This missed our marks. A search with twice the effort, from another seed, found a lower form, by over 0.02 J/m², in 3 of 34 films with an ending or moved ions that keep their phase. The largest gain was 0.09 J/m², or 8% of their mean surface energy. The records give the forms so found, but a film with no such start may have missed as much."], "members": [{"member": "1 × (NH3 taken up) on each face", "r²SCAN+rVV10": 335.4, "r²SCAN": 287.2, "PBEsol": 244.9, "LDA": 283.8, "one-shot HSE06": 270.4}, {"member": "2 × (NH3 taken up) on each face", "r²SCAN+rVV10": 189.0, "r²SCAN": 158.7, "PBEsol": 113.3, "LDA": 104.7, "one-shot HSE06": 157.3}], "agreement": {"margin": 3.0, "all methods": {"on_each_member's_sign": {"agree": 2, "disagree": 0}, "on_each_pair's_order": {"agree": 1, "disagree": 0}}, "r²SCAN against r²SCAN+rVV10": {"on_each_member's_sign": {"agree": 2, "disagree": 0}, "on_each_pair's_order": {"agree": 1, "disagree": 0}, "mean_difference": -39.2, "mean_absolute_difference_as_percent_of_the_mean_size": 15.0, "mean_absolute_difference_in_changes_between_members_as_percent_of_their_mean_size": 12.2}, "PBEsol against r²SCAN+rVV10": {"on_each_member's_sign": {"agree": 2, "disagree": 0}, "on_each_pair's_order": {"agree": 1, "disagree": 0}, "mean_difference": -83.1, "mean_absolute_difference_as_percent_of_the_mean_size": 31.7, "mean_absolute_difference_in_changes_between_members_as_percent_of_their_mean_size": 10.1}, "LDA against r²SCAN+rVV10": {"on_each_member's_sign": {"agree": 2, "disagree": 0}, "on_each_pair's_order": {"agree": 1, "disagree": 0}, "mean_difference": -67.9, "mean_absolute_difference_as_percent_of_the_mean_size": 25.9, "mean_absolute_difference_in_changes_between_members_as_percent_of_their_mean_size": 22.3}, "one-shot HSE06 against r²SCAN+rVV10": {"on_each_member's_sign": {"agree": 2, "disagree": 0}, "on_each_pair's_order": {"agree": 1, "disagree": 0}, "mean_difference": -48.3, "mean_absolute_difference_as_percent_of_the_mean_size": 18.4, "mean_absolute_difference_in_changes_between_members_as_percent_of_their_mean_size": 22.7}}}, {"quantity": "the energy of the change from the bare film, against free NH3 at 0 K, in eV for each (NH3 taken up)", "methods_and_checks": ["Single points, in VASP unless another code is named, on r²SCAN+rVV10 structures that the learned potential PET-MAD searched, at 0 K with static nuclei. One-shot HSE06 is HSE06's energy and levels on r²SCAN+rVV10's orbitals, without self-consistency. r²SCAN+rVV10's adsorption energies of water, with no vibrations, against 10 heats measured on oxides' powders: 39% off on average (our mark is 25%), and 10 are too large in size; the changes between them are 59% off (mark 50%), and 26 of 33 go the right way. This missed our marks. r²SCAN+rVV10's adsorption energies of water and ammonia, with no vibrations, against 6 from thermal desorption off single faces of TiO2 and MgO: 24% off on average (our mark is 25%), and 5 are too large in size; the changes between them are 40% off (mark 50%), and 6 of 6 go the right way. This met our marks. r²SCAN+rVV10's surface energies with water, against 7 measured on powders: 62% off on average (our mark is 25%), and 0 are too large in size; the changes between them are 92% off (mark 50%), and 13 of 17 go the right way. This missed our marks. A search with twice the effort, from another seed, found a lower form, by over 0.02 J/m², in 3 of 34 films with an ending or moved ions that keep their phase. The largest gain was 0.09 J/m², or 8% of their mean surface energy. The records give the forms so found, but a film with no such start may have missed as much."], "members": [{"member": "1 × (NH3 taken up) on each face", "r²SCAN+rVV10": -1.944, "r²SCAN": -1.733, "PBEsol": -1.709, "LDA": -2.215, "one-shot HSE06": -1.388}, {"member": "2 × (NH3 taken up) on each face", "r²SCAN+rVV10": -1.85, "r²SCAN": -1.637, "PBEsol": -1.644, "LDA": -2.182, "one-shot HSE06": -1.372}], "agreement": {"margin": 0.03, "all methods": {"on_each_member's_sign": {"agree": 2, "disagree": 0}, "on_each_pair's_order": {"agree": 0, "disagree": 0, "too_close_to_tell": 1}}, "r²SCAN against r²SCAN+rVV10": {"on_each_member's_sign": {"agree": 2, "disagree": 0}, "on_each_pair's_order": {"agree": 1, "disagree": 0}, "mean_difference": 0.212, "mean_absolute_difference_as_percent_of_the_mean_size": 11.2, "mean_absolute_difference_in_changes_between_members_as_percent_of_their_mean_size": 2.1}, "PBEsol against r²SCAN+rVV10": {"on_each_member's_sign": {"agree": 2, "disagree": 0}, "on_each_pair's_order": {"agree": 1, "disagree": 0}, "mean_difference": 0.221, "mean_absolute_difference_as_percent_of_the_mean_size": 11.6, "mean_absolute_difference_in_changes_between_members_as_percent_of_their_mean_size": 30.9}, "LDA against r²SCAN+rVV10": {"on_each_member's_sign": {"agree": 2, "disagree": 0}, "on_each_pair's_order": {"agree": 1, "disagree": 0}, "mean_difference": -0.301, "mean_absolute_difference_as_percent_of_the_mean_size": 15.9, "mean_absolute_difference_in_changes_between_members_as_percent_of_their_mean_size": 64.9}, "one-shot HSE06 against r²SCAN+rVV10": {"on_each_member's_sign": {"agree": 2, "disagree": 0}, "on_each_pair's_order": {"agree": 0, "disagree": 0, "too_close_to_tell": 1}, "mean_difference": 0.517, "mean_absolute_difference_as_percent_of_the_mean_size": 27.3, "mean_absolute_difference_in_changes_between_members_as_percent_of_their_mean_size": 83.0}}}, {"quantity": "the mean surface energy of its two faces, against free HF and H2O at 0 K, in J/m²", "methods_and_checks": ["Single points, in VASP unless another code is named, on r²SCAN+rVV10 structures that the learned potential PET-MAD searched, at 0 K with static nuclei. One-shot HSE06 is HSE06's energy and levels on r²SCAN+rVV10's orbitals, without self-consistency. It hasn't been checked against measurements. A search with twice the effort, from another seed, found a lower form, by over 0.02 J/m², in 3 of 34 films with an ending or moved ions that keep their phase. The largest gain was 0.09 J/m², or 8% of their mean surface energy. The records give the forms so found, but a film with no such start may have missed as much."], "members": [{"member": "1 × (O replaced by 2 F) on each face", "r²SCAN+rVV10": 1.438, "r²SCAN": 1.183, "PBEsol": 1.048, "LDA": 1.304, "one-shot HSE06": 1.05}, {"member": "2 × (O replaced by 2 F) on each face", "note": "It was cut through a plane of cations, which left at least one face grooved or stepped, with its outer plane only partly filled. Its layers here are equal groups of cations in order of their heights as cut, and one may span two planes. It lies on another cut of the crystal than the one that breaks the fewest bonds, on which it ended higher or left its phase. Like films may lie on either cut, and a difference between them can be mainly due to that. The bare film that its change counts from lies on another cut of the crystal, so that change includes rearranging the film from one cut to the other.", "r²SCAN+rVV10": 0.728, "r²SCAN": 0.505, "PBEsol": 0.48, "LDA": 0.606, "one-shot HSE06": 0.408}], "agreement": {"margin": 0.02, "all methods": {"on_each_member's_sign": {"agree": 2, "disagree": 0}, "on_each_pair's_order": {"agree": 1, "disagree": 0}}, "r²SCAN against r²SCAN+rVV10": {"on_each_member's_sign": {"agree": 2, "disagree": 0}, "on_each_pair's_order": {"agree": 1, "disagree": 0}, "mean_difference": -0.239, "mean_absolute_difference_as_percent_of_the_mean_size": 22.1, "mean_absolute_difference_in_changes_between_members_as_percent_of_their_mean_size": 4.5}, "PBEsol against r²SCAN+rVV10": {"on_each_member's_sign": {"agree": 2, "disagree": 0}, "on_each_pair's_order": {"agree": 1, "disagree": 0}, "mean_difference": -0.319, "mean_absolute_difference_as_percent_of_the_mean_size": 29.5, "mean_absolute_difference_in_changes_between_members_as_percent_of_their_mean_size": 20.0}, "LDA against r²SCAN+rVV10": {"on_each_member's_sign": {"agree": 2, "disagree": 0}, "on_each_pair's_order": {"agree": 1, "disagree": 0}, "mean_difference": -0.128, "mean_absolute_difference_as_percent_of_the_mean_size": 11.8, "mean_absolute_difference_in_changes_between_members_as_percent_of_their_mean_size": 1.7}, "one-shot HSE06 against r²SCAN+rVV10": {"on_each_member's_sign": {"agree": 2, "disagree": 0}, "on_each_pair's_order": {"agree": 1, "disagree": 0}, "mean_difference": -0.354, "mean_absolute_difference_as_percent_of_the_mean_size": 32.7, "mean_absolute_difference_in_changes_between_members_as_percent_of_their_mean_size": 9.6}}}, {"quantity": "the film's energy over the compound's usual crystal, against free HF and H2O at 0 K, in meV per cation", "methods_and_checks": ["Single points, in VASP unless another code is named, on r²SCAN+rVV10 structures that the learned potential PET-MAD searched, at 0 K with static nuclei. One-shot HSE06 is HSE06's energy and levels on r²SCAN+rVV10's orbitals, without self-consistency. It hasn't been checked against measurements. A search with twice the effort, from another seed, found a lower form, by over 0.02 J/m², in 3 of 34 films with an ending or moved ions that keep their phase. The largest gain was 0.09 J/m², or 8% of their mean surface energy. The records give the forms so found, but a film with no such start may have missed as much."], "members": [{"member": "1 × (O replaced by 2 F) on each face", "r²SCAN+rVV10": 346.5, "r²SCAN": 285.1, "PBEsol": 252.6, "LDA": 314.3, "one-shot HSE06": 253.1}, {"member": "2 × (O replaced by 2 F) on each face", "note": "It was cut through a plane of cations, which left at least one face grooved or stepped, with its outer plane only partly filled. Its layers here are equal groups of cations in order of their heights as cut, and one may span two planes. It lies on another cut of the crystal than the one that breaks the fewest bonds, on which it ended higher or left its phase. Like films may lie on either cut, and a difference between them can be mainly due to that. The bare film that its change counts from lies on another cut of the crystal, so that change includes rearranging the film from one cut to the other.", "r²SCAN+rVV10": 175.5, "r²SCAN": 121.6, "PBEsol": 115.6, "LDA": 146.0, "one-shot HSE06": 98.4}], "agreement": {"margin": 3.0, "all methods": {"on_each_member's_sign": {"agree": 2, "disagree": 0}, "on_each_pair's_order": {"agree": 1, "disagree": 0}}, "r²SCAN against r²SCAN+rVV10": {"on_each_member's_sign": {"agree": 2, "disagree": 0}, "on_each_pair's_order": {"agree": 1, "disagree": 0}, "mean_difference": -57.6, "mean_absolute_difference_as_percent_of_the_mean_size": 22.1, "mean_absolute_difference_in_changes_between_members_as_percent_of_their_mean_size": 4.4}, "PBEsol against r²SCAN+rVV10": {"on_each_member's_sign": {"agree": 2, "disagree": 0}, "on_each_pair's_order": {"agree": 1, "disagree": 0}, "mean_difference": -76.9, "mean_absolute_difference_as_percent_of_the_mean_size": 29.5, "mean_absolute_difference_in_changes_between_members_as_percent_of_their_mean_size": 19.9}, "LDA against r²SCAN+rVV10": {"on_each_member's_sign": {"agree": 2, "disagree": 0}, "on_each_pair's_order": {"agree": 1, "disagree": 0}, "mean_difference": -30.8, "mean_absolute_difference_as_percent_of_the_mean_size": 11.8, "mean_absolute_difference_in_changes_between_members_as_percent_of_their_mean_size": 1.6}, "one-shot HSE06 against r²SCAN+rVV10": {"on_each_member's_sign": {"agree": 2, "disagree": 0}, "on_each_pair's_order": {"agree": 1, "disagree": 0}, "mean_difference": -85.2, "mean_absolute_difference_as_percent_of_the_mean_size": 32.7, "mean_absolute_difference_in_changes_between_members_as_percent_of_their_mean_size": 9.5}}}, {"quantity": "the energy of the change from the bare film, against free HF and H2O at 0 K, in eV for each (O replaced by 2 F)", "methods_and_checks": ["Single points, in VASP unless another code is named, on r²SCAN+rVV10 structures that the learned potential PET-MAD searched, at 0 K with static nuclei. One-shot HSE06 is HSE06's energy and levels on r²SCAN+rVV10's orbitals, without self-consistency. It hasn't been checked against measurements. A search with twice the effort, from another seed, found a lower form, by over 0.02 J/m², in 3 of 34 films with an ending or moved ions that keep their phase. The largest gain was 0.09 J/m², or 8% of their mean surface energy. The records give the forms so found, but a film with no such start may have missed as much."], "members": [{"member": "1 × (O replaced by 2 F) on each face", "r²SCAN+rVV10": -1.811, "r²SCAN": -1.759, "PBEsol": -1.617, "LDA": -1.85, "one-shot HSE06": -1.595}, {"member": "2 × (O replaced by 2 F) on each face", "note": "It was cut through a plane of cations, which left at least one face grooved or stepped, with its outer plane only partly filled. Its layers here are equal groups of cations in order of their heights as cut, and one may span two planes. It lies on another cut of the crystal than the one that breaks the fewest bonds, on which it ended higher or left its phase. Like films may lie on either cut, and a difference between them can be mainly due to that. The bare film that its change counts from lies on another cut of the crystal, so that change includes rearranging the film from one cut to the other.", "r²SCAN+rVV10": -1.932, "r²SCAN": -1.86, "PBEsol": -1.63, "LDA": -1.934, "one-shot HSE06": -1.726}], "agreement": {"margin": 0.03, "all methods": {"on_each_member's_sign": {"agree": 2, "disagree": 0}, "on_each_pair's_order": {"agree": 0, "disagree": 0, "too_close_to_tell": 1}}, "r²SCAN against r²SCAN+rVV10": {"on_each_member's_sign": {"agree": 2, "disagree": 0}, "on_each_pair's_order": {"agree": 1, "disagree": 0}, "mean_difference": 0.062, "mean_absolute_difference_as_percent_of_the_mean_size": 3.3, "mean_absolute_difference_in_changes_between_members_as_percent_of_their_mean_size": 16.5}, "PBEsol against r²SCAN+rVV10": {"on_each_member's_sign": {"agree": 2, "disagree": 0}, "on_each_pair's_order": {"agree": 0, "disagree": 0, "too_close_to_tell": 1}, "mean_difference": 0.248, "mean_absolute_difference_as_percent_of_the_mean_size": 13.3, "mean_absolute_difference_in_changes_between_members_as_percent_of_their_mean_size": 89.3}, "LDA against r²SCAN+rVV10": {"on_each_member's_sign": {"agree": 2, "disagree": 0}, "on_each_pair's_order": {"agree": 1, "disagree": 0}, "mean_difference": -0.0205, "mean_absolute_difference_as_percent_of_the_mean_size": 1.1, "mean_absolute_difference_in_changes_between_members_as_percent_of_their_mean_size": 30.6}, "one-shot HSE06 against r²SCAN+rVV10": {"on_each_member's_sign": {"agree": 2, "disagree": 0}, "on_each_pair's_order": {"agree": 1, "disagree": 0}, "mean_difference": 0.211, "mean_absolute_difference_as_percent_of_the_mean_size": 11.3, "mean_absolute_difference_in_changes_between_members_as_percent_of_their_mean_size": 8.3}}}, {"quantity": "the mean surface energy of its two faces, against free NH3 and H2O at 0 K, in J/m²", "methods_and_checks": ["Single points, in VASP unless another code is named, on r²SCAN+rVV10 structures that the learned potential PET-MAD searched, at 0 K with static nuclei. One-shot HSE06 is HSE06's energy and levels on r²SCAN+rVV10's orbitals, without self-consistency. It hasn't been checked against measurements. A search with twice the effort, from another seed, found a lower form, by over 0.02 J/m², in 3 of 34 films with an ending or moved ions that keep their phase. The largest gain was 0.09 J/m², or 8% of their mean surface energy. The records give the forms so found, but a film with no such start may have missed as much."], "members": [{"member": "2 × (O replaced by NH) on each face", "r²SCAN+rVV10": 1.918, "r²SCAN": 1.641, "PBEsol": 1.397, "LDA": 1.707, "one-shot HSE06": 1.313}, {"member": "1 × (3 O replaced by 2 N) on each face", "r²SCAN+rVV10": 2.839, "r²SCAN": 2.515, "PBEsol": 2.159, "LDA": 2.655, "one-shot HSE06": 2.142}], "agreement": {"margin": 0.02, "all methods": {"on_each_member's_sign": {"agree": 2, "disagree": 0}, "on_each_pair's_order": {"agree": 1, "disagree": 0}}, "r²SCAN against r²SCAN+rVV10": {"on_each_member's_sign": {"agree": 2, "disagree": 0}, "on_each_pair's_order": {"agree": 1, "disagree": 0}, "mean_difference": -0.3, "mean_absolute_difference_as_percent_of_the_mean_size": 12.6, "mean_absolute_difference_in_changes_between_members_as_percent_of_their_mean_size": 5.1}, "PBEsol against r²SCAN+rVV10": {"on_each_member's_sign": {"agree": 2, "disagree": 0}, "on_each_pair's_order": {"agree": 1, "disagree": 0}, "mean_difference": -0.601, "mean_absolute_difference_as_percent_of_the_mean_size": 25.2, "mean_absolute_difference_in_changes_between_members_as_percent_of_their_mean_size": 17.3}, "LDA against r²SCAN+rVV10": {"on_each_member's_sign": {"agree": 2, "disagree": 0}, "on_each_pair's_order": {"agree": 1, "disagree": 0}, "mean_difference": -0.198, "mean_absolute_difference_as_percent_of_the_mean_size": 8.3, "mean_absolute_difference_in_changes_between_members_as_percent_of_their_mean_size": 2.9}, "one-shot HSE06 against r²SCAN+rVV10": {"on_each_member's_sign": {"agree": 2, "disagree": 0}, "on_each_pair's_order": {"agree": 1, "disagree": 0}, "mean_difference": -0.651, "mean_absolute_difference_as_percent_of_the_mean_size": 27.4, "mean_absolute_difference_in_changes_between_members_as_percent_of_their_mean_size": 10.0}}}, {"quantity": "the film's energy over the compound's usual crystal, against free NH3 and H2O at 0 K, in meV per cation", "methods_and_checks": ["Single points, in VASP unless another code is named, on r²SCAN+rVV10 structures that the learned potential PET-MAD searched, at 0 K with static nuclei. One-shot HSE06 is HSE06's energy and levels on r²SCAN+rVV10's orbitals, without self-consistency. It hasn't been checked against measurements. A search with twice the effort, from another seed, found a lower form, by over 0.02 J/m², in 3 of 34 films with an ending or moved ions that keep their phase. The largest gain was 0.09 J/m², or 8% of their mean surface energy. The records give the forms so found, but a film with no such start may have missed as much."], "members": [{"member": "2 × (O replaced by NH) on each face", "r²SCAN+rVV10": 462.1, "r²SCAN": 395.4, "PBEsol": 336.6, "LDA": 411.2, "one-shot HSE06": 316.3}, {"member": "1 × (3 O replaced by 2 N) on each face", "r²SCAN+rVV10": 684.1, "r²SCAN": 605.9, "PBEsol": 520.2, "LDA": 639.6, "one-shot HSE06": 516.0}], "agreement": {"margin": 3.0, "all methods": {"on_each_member's_sign": {"agree": 2, "disagree": 0}, "on_each_pair's_order": {"agree": 1, "disagree": 0}}, "r²SCAN against r²SCAN+rVV10": {"on_each_member's_sign": {"agree": 2, "disagree": 0}, "on_each_pair's_order": {"agree": 1, "disagree": 0}, "mean_difference": -72.5, "mean_absolute_difference_as_percent_of_the_mean_size": 12.6, "mean_absolute_difference_in_changes_between_members_as_percent_of_their_mean_size": 5.2}, "PBEsol against r²SCAN+rVV10": {"on_each_member's_sign": {"agree": 2, "disagree": 0}, "on_each_pair's_order": {"agree": 1, "disagree": 0}, "mean_difference": -145.0, "mean_absolute_difference_as_percent_of_the_mean_size": 25.2, "mean_absolute_difference_in_changes_between_members_as_percent_of_their_mean_size": 17.3}, "LDA against r²SCAN+rVV10": {"on_each_member's_sign": {"agree": 2, "disagree": 0}, "on_each_pair's_order": {"agree": 1, "disagree": 0}, "mean_difference": -47.7, "mean_absolute_difference_as_percent_of_the_mean_size": 8.3, "mean_absolute_difference_in_changes_between_members_as_percent_of_their_mean_size": 2.9}, "one-shot HSE06 against r²SCAN+rVV10": {"on_each_member's_sign": {"agree": 2, "disagree": 0}, "on_each_pair's_order": {"agree": 1, "disagree": 0}, "mean_difference": -157.0, "mean_absolute_difference_as_percent_of_the_mean_size": 27.4, "mean_absolute_difference_in_changes_between_members_as_percent_of_their_mean_size": 10.0}}}]}